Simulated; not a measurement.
{"formula": "Rb2YNpO6", "space_group": "Fm-3m", "property": "band gap", "method": {"name": "HSE06, without phonons or spin–orbit coupling, but for the values that name the coupling", "program": "dft", "known_error": "In our three tests on gaps that end in an empty f level, HSE06 without spin–orbit coupling lay 0 to 1.1 eV above the measured optical gap."}, "notes": ["HSE06's band edges were sought on its k-mesh, at points where the ground state's bands lie at or near their edges, and where its own levels pointed to a narrower gap. So a place that symmetry doesn't fix is usually taken from those bands, and is only rough.", "The change that spin–orbit coupling makes to the gap is from HSE06 made self-consistent with it.", "Coordinates of k are in the reciprocal axes of the conventional cell."], "values": {"band_gap_eV": 3.05, "gap_type": "indirect, but nearly direct", "valence_top_at": "near k = (0.98, 0.36, 0)", "conduction_bottom_at": "Γ", "least_direct_gap_eV": 3.06, "least_direct_gap_at": "Γ", "band_gap_with_spin_orbit_eV": 2.67, "gap_type_with_spin_orbit": "indirect", "least_direct_gap_with_spin_orbit_eV": 2.71}, "structure": {"cell": {"a": 8.598}, "sites": [["Rb", "8c", 0.25, 0.25, 0.25], ["Y", "4a", 0, 0, 0], ["Np", "4b", 0.5, 0.5, 0.5], ["O", "24e", 0.2647, 0, 0]], "relaxed_in": "r²SCAN", "starting_structure": "a calculated one from the Alexandria database"}, "ground_state": {"method": "r²SCAN", "program": "dft", "energy_above_hull_meV_per_atom": 21, "band_gap_eV": 1.38, "band_gap_with_spin_orbit_eV": 1.07, "magnetic_order": "none"}, "run_times": {"this_property": ["HSE06 single point with band energies, 3 runs (10 atoms): from 16 s (3×3×3 k-mesh, bands at 3 k-points) to 72 s (5×5×5 k-mesh, bands at 7 k-points) on 16 vCPUs (Intel Xeon), summing to 2.0 min.", "HSE06+SOC single point with band energies (10 atoms, 3×3×3 k-mesh, bands at 3 k-points): 89 s on 16 vCPUs (Intel Xeon).", "Together these used 56 vCPU-minutes."]}}